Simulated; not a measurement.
{"formula": "Cs2HfBrCl5", "space_group": "I4mm", "property": "relaxed structure and formation energy", "method": {"name": "r²SCAN+rVV10", "program": "dft"}, "notes": ["A learned potential took the relaxation's first steps, and DFT finished it. No distortion of lower symmetry was looked for, except any that an order of spins or orbitals brings, so the crystal may be unstable against one.", "The values with spin–orbit coupling rest on a further run, with no atom moved. All the others leave it out.", "The hull is built from a list of measured and predicted phases of these elements, in the same method. Most of those were relaxed by a learned potential and then loosely by DFT, which in a few left the potential's cell as it was.", "In our tests the cohesive energies of 22 transition metals missed by 0.4 eV per atom on average, and a compound carries its elements' errors in proportion.", "A label such as Cl1 counts that element's sites, in the structure's order.", "The formation energy is relative to bcc Cs, hcp Hf, solid Br₂ and Cl₂ molecules.", "Our list of phases has no other structure of this formula, so none was compared.", "The gap of a halide in r²SCAN+rVV10 is typically 25 to 35% too narrow, by our tests.", "With spin–orbit coupling a gap in r²SCAN+rVV10 is usually too narrow, so it needn't be nearer the real one than the gap without."], "structure": {"cell": {"a": 7.37, "c": 10.311}, "sites": [["Cs", "4b", 0, 0.5, 0], ["Hf", "2a", 0, 0, 0.2485], ["Br", "2a", 0, 0, 0.503], ["Cl", "2a", 0, 0, 0.0112], ["Cl", "8c", 0.2354, 0.2354, 0.2506]], "relaxed_in": "r²SCAN+rVV10", "before_relaxation": {"source": "a calculated one from the Alexandria database", "space_group": "I4mm", "cell": {"a": 7.682, "c": 10.755}, "sites": [["Cs", "4b", 0, 0.5, 0], ["Hf", "2a", 0, 0, 0.2485], ["Br", "2a", 0, 0, 0.4951], ["Cl", "2a", 0, 0, 0.0202], ["Cl", "8c", 0.2267, 0.2267, 0.2504]]}}, "values": {"formation_energy_eV_per_atom": -2.33, "energy_above_hull_meV_per_atom": 2, "cohesive_energy_eV_per_atom": 4.14, "band_gap_eV": 4.12, "gap_is_direct": false, "least_direct_gap_eV": 4.14, "density_g_per_cm3": 4.16, "volume_Å3_per_atom": 31.11, "magnetic_order": "none", "formation_energy_with_spin_orbit_eV_per_atom": -2.329, "band_gap_with_spin_orbit_eV": 3.94, "least_direct_gap_with_spin_orbit_eV": 3.94, "dimensions_of_bonding": 3, "is_polar": true, "nearest_neighbours_Å": {"Hf–Cl": 2.45, "Hf–Br": 2.62, "Cs–Cl": 3.66}, "neighbours": {"Cs": "10 Cl (4 at 3.66, 4 at 3.67 and 2 at 3.69 Å) and 2 Br at 3.69 Å [CsCl₁₀Br₂ cuboctahedron]", "Hf": "5 Cl at 2.45 Å and 1 Br at 2.62 Å [HfCl₅Br octahedron]", "Br": "1 Hf at 2.62 Å and 4 Cs at 3.69 Å", "Cl1": "1 Hf at 2.45 Å and 4 Cs at 3.69 Å", "Cl2": "1 Hf at 2.45 Å and 4 Cs (2 at 3.66 and 2 at 3.67 Å)"}, "lowest_mixture_of_other_formulas": [{"formula": "Cs2HfCl6", "space_group": "Fm-3m", "share_of_atoms": 0.833, "formation_energy_eV_per_atom": -2.414, "structure_is_from": "the Materials Project"}, {"formula": "Cs2HfBr6", "space_group": "Fm-3m", "share_of_atoms": 0.167, "formation_energy_eV_per_atom": -1.926, "structure_is_from": "the Materials Project"}], "energy_above_that_mixture_meV_per_atom": 2}, "notes_on_the_results": {"notes": ["The relaxed crystal is itself among the listed phases, one from Alexandria.", "No moments survive from a start with parallel spins.", "The band gap is indirect, from Γ to the zone-boundary point k = (0.5, 0.5, 0). The least direct gap lies at Γ. Here k is in the reciprocal axes of the conventional cell."], "on_the_method": {"known_error": "On compounds with a large volume per atom in our tests, it missed measured formation enthalpies by 0.06 eV per atom and volumes by 1.7% on average. Its competing phases and elements may have used any of our builds. Put on one zero, their energies agreed within 0.13 meV per atom in nine of ten, but about one magnetic run in fifty ended in another state."}}, "run_times": {"relaxation_and_ground_state": ["The learned potential PET-MAD, first guess at the structure, which DFT may not use (9 atoms): 10 s on 4 vCPUs (Intel Xeon).", "r²SCAN+rVV10 single point, 3 runs (9 atoms): from 7 s (3×3×3 k-mesh) to 12 s (5×5×5 k-mesh) on 4 vCPUs (Intel Xeon), summing to 30 s.", "r²SCAN+rVV10 relaxation (9 atoms, 3×3×3 k-mesh, 6 steps): 10 s on 4 vCPUs (Intel Xeon).", "r²SCAN+rVV10 single point with band energies, 2 runs (9 atoms, 45 k-points): 12 s (bands at 15 k-points) and 18 s (bands at 38 k-points) on 4 vCPUs (Intel Xeon).", "r²SCAN+rVV10+SOC single point with band energies, 2 runs (9 atoms, 3×3×3 k-mesh): 8 s (with a search for the band edges over many further k-points) and 10 s (bands at 9 k-points) on 16 vCPUs (Intel Xeon).", "Together these used 10 vCPU-minutes."]}}